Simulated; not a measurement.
{"formula": "CrRu6Ir2", "space_group": "C2/m", "property": "plasma frequency and Fermi velocity", "method": {"name": "r²SCAN", "program": "The DFT code and BoltzTraP2 26.3.1", "known_error": "In our tests on 28 metals, its plasma frequencies missed the measured ones by 13% in the median and were mostly too high, most of all in the magnets Fe and FeSn, at 1.7 and 2.6 times the measured."}, "notes": ["BoltzTraP2 interpolated the bands from 11179 irreducible k-points. The sums over the Fermi surface are at 300 K, without spin–orbit coupling. The plasma frequency is Drude's, unscreened. All electrons are taken to have one mean free path λ, which isn't calculated. Correlations that make electrons heavier are left out.", "These are the figures of the magnetic order that is given, and can change much with that order.", "The remaining notes are on the crystal's structure and ground state.", "r²SCAN puts the magnetic metals Cr, Fe and Co too low in energy beside many of their compounds, so one that has been made can seem unstable, most of all where that element is among its competing phases.", "r²SCAN can give a metal moments that are too large, or that the real one lacks, and can choose the wrong order."], "caution": "Some of these results are doubtful; see the notes after them.", "structure": {"cell": {"a": 14.081, "b": 2.702, "c": 6.632, "beta": 103.51}, "sites": [["Cr", "2a", 0, 0, 0], ["Ru", "4i", 0.0739, 0, 0.6669], ["Ru", "4i", 0.2598, 0, 0.3355], ["Ru", "4i", 0.3293, 0, -0.0014], ["Ir", "4i", 0.4083, 0, 0.6672]], "relaxed_in": "r²SCAN", "starting_structure": "a calculated one from the Alexandria database"}, "values": {"plasma_frequency_eV": 4.52, "rms_fermi_velocity_1e5_m_per_s": 3.5, "resistivity_times_mean_free_path_1e-16_ohm_m2": 9.57, "lowest_plasma_frequency_eV": 3.81, "highest_plasma_frequency_eV": 5.26, "resistivity_times_mean_free_path_along_best_axis_1e-16_ohm_m2": 7.36, "resistivity_times_mean_free_path_along_worst_axis_1e-16_ohm_m2": 11.4}, "ground_state": {"method": "r²SCAN", "program": "dft", "energy_above_hull_meV_per_atom": 62, "magnetic_order": "antiferromagnetic"}, "notes_on_the_results": {"notes": ["The plasma frequency is 5.26 eV along b, 4.37 along a and 3.81 normal to the ab plane, with a root mean square of 4.52. On their own k-mesh, these sums have 0.87 states per eV and atom at the Fermi level.", "The resistivity times λ is 7.36 × 10⁻¹⁶ Ω m² along b, 11.1 at 3° from a and 11.4 at 3° from the normal to the ab plane, with a harmonic mean of 9.57.", "These figures aren't quite converged: between the two densest k-meshes that were used, the lowest, the middle and the highest plasma frequency differ by 0.15, 0.17 and 0.10 eV, and their root mean square by 3%."]}, "run_times": {"this_property": ["r²SCAN single point with band energies, 58 runs (18 atoms, 378 k-points, spin-polarised): from 51 s (bands at 217 k-points) to 5.9 min (bands at 320 k-points) on 16 vCPUs, summing to 2.1 h.", "BoltzTraP2, band interpolation and Boltzmann transport, 3 runs (18 atoms): from 9 s (34 bands, 163 irreducible k-points) to 16 s (34 bands, 1,216 irreducible k-points) on 4 vCPUs (AMD EPYC), summing to 36 s.", "BoltzTraP2, band interpolation and Boltzmann transport, 2 runs (18 atoms, 36 bands): 39 s (3,801 irreducible k-points) and 5.7 min (11,179 irreducible k-points) on 32 vCPUs.", "Together these used 38 vCPU-hours."]}}